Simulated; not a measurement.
{"formula": "Ga2Al2GeO8", "space_group": "C2/m", "property": "elastic stiffness", "method": {"name": "r²SCAN, from the stresses under strains of about 1% with the atoms relaxed, at 0 K", "program": "dft", "known_error": "In our tests of r²SCAN on semiconductors and insulators without moments, the bulk modulus was typically 6% from the measured one (167 crystals), and the shear modulus 4%, mostly too high (57)."}, "notes": ["The constants are the independent ones, in Voigt's notation, with x along a and y in the plane of a and b.", "The first three moduli are a polycrystal's, as Hill's means of Reuss's and Voigt's bounds, and they give the sound speeds and the Debye temperature. The hydrostatic bulk modulus is a single crystal's, in the limit of zero pressure. The minimum conductivity is Cahill's estimate of what vibrations alone would carry in the same solid fully disordered, at high temperature, and isn't the crystal's.", "An elastically stable crystal can still have unstable vibrations.", "The remaining notes are on the crystal's structure and ground state.", "The gap in r²SCAN is typically 20 to 30% too narrow, by our tests."], "caution": "The crystal's structure or ground state is in some doubt; see the notes after the results.", "values": {"bulk_modulus_GPa": 186, "shear_modulus_GPa": 92.1, "young_modulus_GPa": 237, "poisson_ratio": 0.29, "elastically_stable": true, "elastic_constants_GPa": {"C11": 215, "C12": 142, "C13": 123, "C22": 432, "C23": 110, "C33": 352, "C44": 84.3, "C55": 79.0, "C66": 111, "C15": -17.5, "C25": -8.3, "C35": -15.7, "C46": -2.2}, "density_g_per_cm3": 4.81, "hydrostatic_bulk_modulus_GPa": 177, "bulk_modulus_bounds_GPa": [177, 194], "shear_modulus_bounds_GPa": [87.7, 96.6], "universal_anisotropy_index": 0.6, "bulk_over_shear_modulus": 2.01, "young_moduli_along_x_y_z_GPa": [144, 335, 279], "linear_compressibilities_along_x_y_z_per_TPa": [3.33, 0.87, 1.46], "longitudinal_sound_speed_km_per_s": 8.01, "transverse_sound_speed_km_per_s": 4.38, "mean_sound_speed_km_per_s": 4.88, "debye_temperature_K": 664, "minimum_lattice_thermal_conductivity_W_per_m_K": 1.9}, "structure": {"cell": {"a": 12.064, "b": 2.965, "c": 9.266, "beta": 124.79}, "sites": [["Ga", "4i", 0.237, 0, 0.6386], ["Al", "4i", 0.4648, 0, 0.285], ["Ge", "2a", 0, 0, 0], ["O", "4i", 0.1021, 0, 0.6945], ["O", "4i", 0.1658, 0, 0.2123], ["O", "4i", 0.3583, 0, 0.5413], ["O", "4i", 0.4462, 0, 0.0819]], "relaxed_in": "r²SCAN", "starting_structure": "a calculated one from the Open Quantum Materials Database"}, "ground_state": {"method": "r²SCAN", "program": "dft", "energy_above_hull_meV_per_atom": 23, "magnetic_order": "none"}, "notes_on_the_results": {"notes": ["The remaining notes are on the crystal's structure and ground state.", "Another structure of this formula, one from OQMD in space group C2/m too but with its atoms arranged differently, lies 18 meV per atom below the crystal."]}, "run_times": {"this_property": ["r²SCAN relaxation in a fixed cell for the elastic constants, 9 runs (13 atoms, 144 k-points): from 7 s (2 steps) to 17 s (6 steps) on 16 vCPUs (AMD EPYC), summing to 1.9 min."]}}